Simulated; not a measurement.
{"formula": "Sc2Pt4GaAl", "space_group": "P-3m1", "property": "optical response and colour of a metal", "method": {"name": "r²SCAN", "program": "dft", "known_error": "In our tests on 21 metals, its reflectance near 633 nm missed the measured one by 4 percentage points in the median, but by 19 to 28 in copper, TiN and AuAl₂, and in an earlier test by 38 in VN."}, "notes": ["The spectrum is that of independent particles, without local fields or spin–orbit coupling. The free electrons' damping isn't calculated, but taken as 0.1 eV. The transitions between bands are smeared by 0.1 eV, and their lifetimes, which would smooth peaks and dips, are left out.", "A reflectance is a flat surface's at normal incidence, and the colour is that of its mirror reflection in daylight. They and ε are means over polarisations. The film is free-standing and has that mean ε, and the sunlight is AM1.5G. The sphere is far smaller than the wavelength, and a value for a range is a mean over photon energy. The dip is the lowest clear local minimum from 390 to 750 nm, and its place is only rough.", "The lowest plasmon is taken as the first energy at which ε₁ rises through zero with an ε₂ under 2, or under 5 if that zero is sharp. The strongest peak of energy loss can lie far higher. Over 8 eV ε₁ often grazes zero, so the plasmon can be many eV wide, and another zero could have counted. Its energy hasn't been tested against measurement."], "values": {"unscreened_plasma_energy_of_free_electrons_eV": 4.73, "least_unscreened_plasma_energy_over_polarisations_eV": 3.74, "polarisation_of_plasmon_and_onset": "across c", "lowest_plasmon_eV": 12.85, "interband_onset_eV": null, "reflectance_percent": {"450 nm": 45, "550 nm": 44, "633 nm": 49, "650 nm": 50}, "permittivity_at_633_nm": {"ε1": 3.1, "ε2": 14}, "dip_in_reflectance": {"wavelength_nm": 520, "reflectance_percent": 42}, "interband_ε2": {"0.5 eV": 64, "0.75 eV": 46, "1 eV": 35, "1.25 eV": 17, "1.5 eV": 11, "2 eV": 14, "3 eV": 13, "5 eV": 7.3}, "colour_CIELAB": {"L*": 73, "a*": 5, "b*": 1, "C*": 5}, "sunlight_absorbed_by_an_opaque_piece_percent": 44, "daylight_through_a_10_nm_film_percent": 32, "width_of_hyperbolic_range_eV": 0.0, "absorption_of_a_small_sphere_in_water_um2_per_um3": {"400 to 700 nm": 16, "700 to 1350 nm": 6.8}, "mean_interband_ε2_from_800_to_2500_nm": 34}, "structure": {"cell": {"a": 4.247, "c": 8.71}, "sites": [["Sc", "2d", "1/3", "2/3", 0.2489], ["Pt", "2d", "1/3", "2/3", 0.5886], ["Pt", "2d", "1/3", "2/3", 0.9096], ["Ga", "1a", 0, 0, 0], ["Al", "1b", 0, 0, 0.5]], "relaxed_in": "r²SCAN", "starting_structure": "a calculated one from the Open Quantum Materials Database"}, "ground_state": {"method": "r²SCAN", "program": "dft", "energy_above_hull_meV_per_atom": 15, "magnetic_order": "none"}, "notes_on_the_results": {"notes": ["The free electrons' plasma energy is 4.73 eV (5.1 across c and 3.7 along c). The plasmon is given for light polarised across c, where the crystal conducts best. That polarisation's ε₁ first rises through zero at 2.22 eV, but with an ε₂ of 10 that is too damped to count as a plasmon. The lowest zero that is sharp, or has little loss, is the plasmon at 12.85 eV.", "Up to 8 eV, the mean ε₂ of the transitions between bands has local peaks of 67 at 0.6 eV and 15 at 2.8 eV. For light polarised across c, the ε₂ of the transitions between bands is already over 1 at 0.3 eV, the lowest energy that is looked at, so no onset is given. A clear window, in which it stays under 1 just above the plasmon, is looked for only where the plasmon lies under 5 eV.", "At 633 nm, by axis, ε is −2.6 + 12i across c and 14 + 18i along c. Depending on the polarisation, it reflects 50% across c and 47% along c, a contrast of 3 points.", "The absorption of a small sphere of it in water has no strong, clear peak between 0.5 and 5 eV, but rises to 67 μm² per μm³ by 5 eV. The sphere's plasmon needs ε₁ near −3.5 and a small ε₂.", "From 1.37 eV to 2.22 eV, ε₁ is negative for one polarisation and positive for another, and that is the widest of several such stretches. But to count as hyperbolic it has to be larger in size than ε₂ in both, and no such range is 0.05 eV wide. Within that stretch it comes nearest at 1.54 eV, where ε is −10 + 14i across c and 5.5 + 7.2i along c."]}, "run_times": {"this_property": ["r²SCAN single point with independent-particle optics (8 atoms, 500 k-points, 71 empty bands, k·p interpolation between the k-points): 54 min on 4 vCPUs (AMD EPYC)."]}}